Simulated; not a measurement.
{"formula": "Nb2VFe5B2", "space_group": "P4/mbm", "property": "plasma frequency and Fermi velocity", "method": {"name": "r²SCAN", "program": "The DFT code and BoltzTraP2 26.3.1", "known_error": "In our tests on 28 metals, its plasma frequencies missed the measured ones by 13% in the median and were mostly too high, most of all in the magnets Fe and FeSn, at 1.7 and 2.6 times the measured."}, "notes": ["BoltzTraP2 interpolated the bands from 930 irreducible k-points. The sums over the Fermi surface are at 300 K, without spin–orbit coupling. The plasma frequency is Drude's, unscreened. All electrons are taken to have one mean free path λ, which isn't calculated. Correlations that make electrons heavier are left out.", "These are the figures of the magnetic order that is given, and can change much with that order.", "The remaining notes are on the crystal's structure and ground state.", "r²SCAN puts the magnetic metals Cr, Fe and Co too low in energy beside many of their compounds, so one that has been made can seem unstable, most of all where that element is among its competing phases.", "r²SCAN can give a metal moments that are too large, or that the real one lacks, and can choose the wrong order."], "caution": "The crystal's structure or ground state is in some doubt; see the notes after the results.", "values": {"plasma_frequency_eV": 2.59, "rms_fermi_velocity_1e5_m_per_s": 2.73, "resistivity_times_mean_free_path_1e-16_ohm_m2": 22.4, "lowest_plasma_frequency_eV": 1.37, "highest_plasma_frequency_eV": 4.05, "resistivity_times_mean_free_path_along_best_axis_1e-16_ohm_m2": 10.0, "resistivity_times_mean_free_path_along_worst_axis_1e-16_ohm_m2": 58.5, "spin_polarisation_of_current_percent": 3}, "structure": {"cell": {"a": 8.6, "c": 2.981}, "sites": [["Nb", "4g", 0.176, 0.676, 0], ["V", "2a", 0, 0, 0], ["Fe", "2c", 0, 0.5, 0.5], ["Fe", "8j", 0.0678, 0.2168, 0.5], ["B", "4g", 0.3802, 0.8802, 0]], "relaxed_in": "r²SCAN", "starting_structure": "a calculated one from the Alexandria database"}, "ground_state": {"method": "r²SCAN", "program": "dft", "energy_above_hull_meV_per_atom": 170, "magnetic_order": "ferrimagnetic", "kind_of_order_is_decided_in_this_method": false}, "notes_on_the_results": {"notes": ["The plasma frequency is 1.37 eV in the ab plane and 4.05 along c, with a root mean square of 2.59.", "The resistivity times λ is 58.5 × 10⁻¹⁶ Ω m² in the ab plane and 10.0 along c, with a harmonic mean of 22.4.", "The mean plasma frequency is 1.86 eV for the majority spin and 1.81 eV for the minority spin, which add in squares. In these sums the two spins have 0.19 and 0.18 states per eV and atom, with root-mean-square velocities of 2.74 and 2.73 × 10⁵ m/s. With one relaxation time, the current's spin polarisation is 3%, in favour of the majority spin.", "The remaining notes are on the crystal's structure and ground state.", "The magnetic order is undecided, since the lowest states are too close to rank with confidence."]}, "run_times": {"this_property": ["r²SCAN single point with band energies, 9 runs (20 atoms, 384 k-points, spin-polarised): from 42 s (bands at 55 k-points) to 92 s (bands at 320 k-points) on 16 vCPUs (AMD EPYC), summing to 11 min.", "BoltzTraP2, band interpolation and Boltzmann transport, 4 runs (20 atoms): from 7 s (22 bands, 55 irreducible k-points) to 12 s (22 bands, 930 irreducible k-points) on 4 vCPUs (AMD EPYC), summing to 34 s.", "Together these used 2.9 vCPU-hours."]}}